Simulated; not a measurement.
{"formula": "BaAg4In6", "space_group": "P-6m2", "property": "barrier to an atom's migration", "of": {"atom": "In", "mechanism": "interstitial", "path": "the easiest"}, "method": {"name": "a search for hops in the learned potential PET-MAD, which gave no path to be calculated in r²SCAN", "program": "UPET 0.3.1 and ASE 3.30", "known_error": "For self-interstitials in our tests, plain r²SCAN was within 0.06 eV of the measured barrier in four pure metals, and 0.8 eV above it in platinum."}, "notes": ["The search ran in the learned potential PET-MAD, in a supercell of 66 atoms that repeats every 12.4 Å, with the crystal's lattice held. The interstitial and its saddles were then relaxed again in a cell of 264 atoms (18.6 Å), whose energies are given.", "Within one search, any second potential only recalculates the energies, with no atom moved, and its figures aren't given here."], "caution": "Some of these results are doubtful; see the notes after them.", "values": {"barrier_eV": null}, "structure": {"cell": {"a": 8.06, "c": 4.681}, "sites": [["Ba", "1a", 0, 0, 0], ["Ag", "1c", "1/3", "2/3", 0], ["Ag", "3k", 0.7899, 0.2101, 0.5], ["In", "3j", 0.5362, 0.4638, 0], ["In", "3k", 0.2006, 0.7994, 0.5]], "relaxed_in": "r²SCAN", "starting_structure": "a calculated one from the Alexandria database"}, "ground_state": {"method": "r²SCAN", "program": "dft", "energy_above_hull_meV_per_atom": 21, "magnetic_order": "none"}, "notes_on_the_results": {"notes": ["No barrier is given, since in the learned potential PET-MAD the extra In takes a site of Ag and pushes that atom out, which would then move on in its place.", "The interstitial can rest in several forms. Form A is a pair of In atoms 3.72 Å apart that share one In1 site (1 atom of Ag has moved 2.7 Å). Form B, which is 0.37 eV higher, is a pair of In atoms 2.72 Å apart that share one In1 site.", "Energies are counted from the interstitial's lowest form. The interstitial's lowest hops are one from form A to form A, in which 2 atoms move together, by 1.13 and 1.13 Å, with its saddle at 0.26 eV; one from form B to form B, in which 3 atoms move together, by 2.18, 1.38 and 1.37 Å, at 0.59 eV; one from form A to form B, in which 3 atoms move together, by 2.58, 1.37 and 1.13 Å, at 0.60 eV; one from form A to form B, in which 3 atoms move together, by 2.56, 1.38 and 1.13 Å, at 0.62 eV in the smaller cell; one from form A to form B, in which 4 atoms move, but not in step, by 2.90, 2.84, 1.37 and 1.13 Å, at 0.67 eV (0.85 in the smaller cell). A saddle that is given only for the smaller cell couldn't be followed into the larger. Of 40 candidate hops, 31 were followed to a saddle, and 10 of those proved to be several hops in a row. The search dropped 7 of the 40 beforehand, for lying over about 5 eV halfway or for sliding to another resting place.", "As the potential relaxes them, without DFT, the hops that it followed to a saddle cross the crystal in the ab plane at 0.67 eV, which fails a check and may be far off. That figure doesn't count as a value. Every barrier, place, length and energy here, but the perfect crystal's, comes from structures that the learned potential relaxed and DFT didn't."]}, "run_times": {"this_property": ["The learned potential PET-MAD, relaxations and nudged elastic bands for an interstitial's hops, then single points of the smaller cell in PET-OMat (67 atoms, at least 31 paths, minima and saddles relaxed again with 265 atoms): 2.6 h on 16 vCPUs (AMD EPYC)."]}}